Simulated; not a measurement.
{"material": "Ta₂Ni on GaP(001)", "family": "metallic compounds on III–V and II–VI semiconductors", "design": {"semiconductor": "GaP", "face": "(001)", "contact": "Ta2Ni"}, "name": "Ta₂Ni on GaP(001)", "semiconductor": "GaP", "semiconductor_face": "(001)", "contact": "Ta2Ni", "contact_structure": "relaxed from COD 1524530", "contact_space_group": "I4/mcm", "spin": "none, so any magnetic order is left out", "terminating_element": null, "segregated_element": null, "method": "Periodic cells of alternating semiconductor and contact, each with two interfaces and its own orientation of the contact, which takes the strain. The learned potential PET-MAD chose each cell's endings and arrangement. Our DFT code then relaxed all but the semiconductor's middle in r²SCAN (PAW, 480 eV). A barrier joins r²SCAN's Fermi level to the bulk's HSE06 band edges through the electrostatic potential in that middle, with spin–orbit coupling in the valence edge. It and the interface energy are means of the cell's two interfaces. The interface energy is against the bulk semiconductor and the strained contact, whose strain energy is the learned potential's, at the chemical potentials given, which are in the middle of any range that is left free, and against the pure element for any added atoms. That with no reservoir has each cell at the potentials that favour it least, of those that the two crystals allow. A relaxation has settled once its forces are under 0.12 eV/Å and the next step promises under 0.03 eV, or once they are under 0.35 eV/Å and two steps have gained under 0.03 eV.", "check_against_measurements": {"summary": "This method failed its comparison with measurements on such contacts. Against 47 published barriers of cleanly laid contacts on III–V crystals, nearly all pure metals and two on an antimony-covered face, it was 0.30 eV off (root mean square), and 0.19 eV too low on average. The difference between two contacts on one crystal was 0.22 eV off, which is worse than the 0.17 eV of predicting none, though the difference between two semiconductors under one metal did beat that. These compounds, the ordered alloys and interface energies are unchecked. So these values are this method's, and aren't known to be a real contact's.", "properties": {}}, "notes": ["every interface is clean and at 0 K; the search lets the outer 3 to 4 Å of each crystal mix, which for a reactive metal can take up most or all of the contact, as that may be only 11 Å thick", "the search is short and can miss the lowest arrangement, and the barriers have no image lowering or band bending", "the k-mesh is shifted to leave out the zone's centre, so states at a band's very edge aren't sampled; a negative barrier means that the Fermi level lies in the band, and its size is rough", "VASP supplied the band edges' small steps from the k-mesh to the true extrema, and the spin–orbit shift"], "caution": "Some of these results are doubtful; see the notes after them.", "electron_barrier_eV": 1.17, "hole_barrier_eV": 1.06, "hse06_band_gap_eV": 2.23, "interface_energy_J_per_m2": 0.4, "interface_energy_with_no_reservoir_J_per_m2": 0.87, "values_are": "means over the cells", "cells_without_a_result": 0, "barrier_standard_error_eV": 0.1, "barrier_standard_error_is": "from these cells' scatter", "chemical_potentials_against_the_elements_eV": {"Ga": -0.53, "P": -0.53, "Ta": -0.19, "Ni": -0.38}, "cells": [{"contact_face": "(100)", "contact_strains_percent": [1.1, -2.0], "area_angstrom2": 118.8, "formula": "Ga64Ni42P72Ta66", "electron_barrier_eV": 1.15, "hole_barrier_eV": 1.08, "interface_energy_J_per_m2": 0.08, "rough_electron_barriers_at_the_semiconductors_upper_and_lower_faces_from_the_field_in_its_middle_eV": [1.34, 0.97], "depth_of_the_deepest_atom_whose_bonding_differs_from_the_bulks_angstrom": 4.1, "k_mesh": [4, 2, 1], "largest_force_eV_per_angstrom": 0.075, "relaxation_settled": true, "thickest_mixed_layer_angstrom": 2.0, "contact_atoms": 108, "contact_atoms_over_3.6_angstrom_from_the_semiconductors": 56, "structure_from_the_learned_potential": {"lattice_angstrom": [[-7.707, 0.0, 0.0], [-3.854, -15.415, 0.0], [1.669, -3.906, 35.881]], "species": ["Ni", "Ni", "Ni", "Ni", "Ni", "Ni", "Ni", "Ni", "Ta", "Ta", "Ta", "Ta", "Ta", "Ta", "Ta", "Ta", "Ta", "Ta", "Ta", "Ta", "Ta", "Ta", "Ta", "Ta", "Ni", "Ni", "Ni", "Ni", "Ni", "Ni", "P", "Ni", "P", "P", "P", "P", "Ni", "P", "P", "P", "Ta", "Ta", "Ga", "Ga", "Ga", "Ga", "Ga", "Ga", "Ga", "Ga", "P", "P", "P", "P", "P", "P", "P", "P", "Ga", "Ga", "Ga", "Ga", "Ga", "Ga", "Ga", "Ga", "P", "P", "P", "P", "P", "P", "P", "P", "Ga", "Ga", "Ga", "Ga", "Ga", "Ga", "Ga", "Ga", "P", "P", "P", "P", "P", "P", "P", "P", "Ga", "Ga", "Ga", "Ga", "Ga", "Ga", "Ga", "Ga", "P", "P", "P", "P", "P", "P", "P", "P", "Ga", "Ga", "Ga", "Ga", "Ga", "Ga", "Ga", "Ga", "P", "P", "P", "P", "P", "P", "P", "P", "Ga", "Ga", "Ga", "Ga", "Ga", "Ga", "Ga", "Ga", "P", "P", "P", "P", "P", "P", "P", "P", "Ga", "Ga", "Ga", "Ga", "Ga", "Ga", "Ga", "Ga", "P", "P", "P", "P", "P", "P", "P", "P", "Ga", "Ga", "Ga", "Ga", "Ga", "Ga", "Ga", "Ga", "Ni", "Ni", "P", "P", "Ni", "Ni", "P", "P", "Ni", "Ni", "P", "Ni", "P", "P", "P", "Ni", "Ni", "Ni", "Ta", "Ta", "Ta", "Ta", "Ta", "Ta", "Ta", "Ta", "Ta", "Ta", "Ta", "Ta", "Ta", "Ta", "Ta", "Ta", "Ni", "Ni", "Ni", "Ni", "Ni", "Ni", "Ni", "Ni", "Ta", "Ta", "Ta", "Ta", "Ta", "Ta", "Ta", "Ta", "Ta", "Ta", "Ta", "Ta", "Ta", "Ta", "Ta", "Ta", "Ni", "Ni", "Ni", "Ni", "Ni", "Ni", "Ni", "Ni", "Ta", "Ta", "Ta", "Ta", "Ta", "Ta", "Ta", "Ta", "Ta", "Ta", "Ta", "Ta", "Ta", "Ta", "Ta", "Ta"], "cartesian_positions_angstrom": [[-7.907, -3.643, -14.242], [-1.632, -1.707, -14.253], [-6.471, -5.573, -14.227], [-5.031, -7.503, -14.202], [-3.578, -9.427, -14.192], [-6.916, -15.191, -14.223], [-8.358, -13.269, -14.21], [-9.819, -11.34, -14.196], [-7.432, -7.895, -13.315], [-4.516, -14.8, -13.367], [-2.586, -4.029, -13.377], [-5.524, -3.24, -13.392], [-4.515, -11.739, -13.295], [-9.318, -15.582, -13.392], [-2.639, -7.129, -13.349], [-7.412, -10.954, -13.291], [-7.894, -2.08, -12.124], [-8.0, -5.24, -12.134], [-5.01, -5.928, -12.116], [-7.005, -16.808, -12.174], [-5.103, -9.099, -12.046], [-9.815, -12.908, -12.117], [-9.799, -9.762, -12.058], [-6.834, -13.619, -12.032], [-7.476, -9.448, -10.738], [-4.418, -13.27, -10.797], [-5.574, -1.712, -10.957], [-5.949, -11.356, -10.842], [-10.717, -15.138, -11.184], [-2.643, -5.586, -11.0], [-6.739, -7.31, -10.927], [-4.058, -3.614, -11.115], [-3.409, -7.666, -10.963], [-1.911, -3.488, -10.921], [-6.194, -3.882, -11.036], [-5.225, -15.436, -11.008], [-8.921, -7.501, -10.994], [-3.775, -11.133, -10.939], [-8.124, -11.578, -10.96], [-8.547, -15.06, -11.004], [-7.738, -0.687, -9.031], [-7.755, -3.311, -9.222], [-5.796, -13.255, -8.942], [-9.227, -9.536, -9.059], [-10.216, -13.378, -9.179], [-6.059, -9.666, -8.889], [-1.512, -5.929, -8.914], [-6.507, -5.961, -8.823], [-2.522, -2.044, -8.716], [-5.084, -1.97, -8.672], [-5.799, -15.266, -7.537], [-9.668, -15.264, -7.552], [-5.779, -4.001, -7.509], [-1.872, -4.036, -7.434], [-5.825, -11.497, -7.417], [-9.673, -11.526, -7.694], [-9.558, -7.777, -7.494], [-5.74, -7.766, -7.511], [-3.868, 0.01, -6.118], [-7.806, -11.566, -6.163], [-7.659, -7.731, -6.11], [-0.007, 0.021, -6.072], [-3.814, -11.536, -6.168], [-3.808, -7.711, -6.154], [-3.846, -3.869, -6.113], [-7.666, -3.851, -6.063], [-7.708, -13.488, -4.769], [-7.708, -9.634, -4.769], [-7.708, -5.781, -4.769], [-3.854, -13.488, -4.769], [-3.854, -9.634, -4.769], [-3.854, -5.781, -4.769], [-3.854, -1.927, -4.769], [-7.708, -1.927, -4.769], [-1.927, -1.927, -3.406], [-5.781, -13.488, -3.406], [-5.781, -9.634, -3.406], [-5.781, -1.927, -3.406], [-9.634, -13.488, -3.406], [-9.634, -9.634, -3.406], [-1.927, -5.781, -3.406], [-5.781, -5.781, -3.406], [-1.927, 0.0, -2.044], [-5.781, -11.561, -2.044], [-5.781, -7.708, -2.044], [-5.781, 0.0, -2.044], [-9.634, -11.561, -2.044], [-1.927, -7.708, -2.044], [-1.927, -3.854, -2.044], [-5.781, -3.854, -2.044], [-7.708, -3.854, -0.681], [-3.854, -15.415, -0.681], [-3.854, -11.561, -0.681], [-3.854, -3.854, -0.681], [-7.708, -15.415, -0.681], [-7.708, -11.561, -0.681], [-7.708, -7.708, -0.681], [-3.854, -7.708, -0.681], [-7.708, -1.927, 0.681], [-3.854, -13.488, 0.681], [-3.854, -9.634, 0.681], [-3.854, -1.927, 0.681], [-7.708, -13.488, 0.681], [-7.708, -9.634, 0.681], [-7.708, -5.781, 0.681], [-3.854, -5.781, 0.681], [-5.781, -5.781, 2.044], [-5.781, -1.927, 2.044], [-9.634, -13.488, 2.044], [-1.927, -5.781, 2.044], [-1.927, -1.927, 2.044], [-5.781, -13.488, 2.044], [-5.781, -9.634, 2.044], [-9.634, -9.634, 2.044], [-5.781, -3.854, 3.406], [-5.781, 0.0, 3.406], [-9.634, -11.561, 3.406], [-1.927, -3.854, 3.406], [-1.927, 0.0, 3.406], [-5.781, -11.561, 3.406], [-5.781, -7.708, 3.406], [-9.634, -7.708, 3.406], [-3.854, -7.708, 4.769], [-3.854, -3.854, 4.769], [-7.708, -15.415, 4.769], [-7.708, -7.708, 4.769], [-7.708, -3.854, 4.769], [-3.854, -15.415, 4.769], [-3.854, -11.561, 4.769], [-7.708, -11.561, 4.769], [-3.831, -5.794, 6.155], [-3.758, -1.919, 6.104], [-7.705, -13.491, 6.127], [-7.666, -5.798, 6.13], [-7.664, -1.916, 6.14], [-3.894, -13.492, 6.147], [-3.954, -9.628, 6.134], [-7.776, -9.63, 6.151], [-5.676, -1.904, 7.414], [-9.644, -13.474, 7.442], [-9.748, -9.598, 7.47], [-1.864, -5.736, 7.487], [-5.766, -5.915, 7.529], [-1.868, -1.902, 7.53], [-5.864, -9.656, 7.539], [-5.815, -13.512, 7.548], [-5.618, -3.877, 8.708], [-9.831, -11.563, 8.799], [-2.019, -7.642, 8.809], [-9.457, -15.389, 8.8], [-1.776, -3.819, 8.86], [-6.018, -11.578, 8.921], [-1.79, -0.013, 8.956], [-5.893, -7.837, 9.102], [-3.805, -4.16, 10.148], [-7.42, -0.252, 10.196], [-4.036, -11.525, 10.2], [-8.056, -11.214, 10.224], [-3.854, -7.168, 10.228], [-7.601, -15.379, 10.31], [-7.991, -7.836, 10.389], [-7.053, -3.515, 10.452], [-4.782, -9.33, 10.861], [-1.568, -3.702, 11.023], [-7.89, -13.547, 11.984], [-3.617, -13.131, 12.012], [-3.813, -5.619, 12.014], [-8.559, -9.526, 12.014], [-3.012, -9.66, 12.039], [-4.556, -1.564, 12.043], [-6.753, -1.722, 12.096], [-5.256, -3.654, 12.197], [-6.002, -5.765, 12.186], [-2.311, -7.56, 12.205], [-1.255, -1.872, 12.209], [-1.621, -5.485, 12.227], [-6.425, -9.336, 12.241], [-4.308, -15.224, 12.338], [-7.192, -11.45, 12.37], [-5.756, -13.337, 12.388], [-7.668, -7.215, 13.285], [-9.579, -11.776, 13.313], [-4.7, -7.863, 13.327], [-7.639, -4.015, 13.325], [-4.749, -11.018, 13.317], [-9.638, -14.855, 13.334], [-2.868, -0.203, 13.374], [-2.93, -3.343, 13.373], [-2.347, -9.125, 14.496], [-5.294, -2.095, 14.524], [-5.243, -5.23, 14.537], [-2.378, -5.981, 14.554], [-4.285, -13.676, 14.574], [-7.214, -12.968, 14.572], [-0.466, -1.405, 14.58], [-7.163, -9.84, 14.586], [-7.663, -5.617, 15.414], [-4.759, -9.47, 15.423], [-6.208, -7.536, 15.428], [-3.325, -11.391, 15.441], [-9.601, -13.321, 15.44], [-2.873, -1.758, 15.448], [-1.416, -3.693, 15.452], [-8.168, -15.248, 15.461], [-8.575, -7.877, 16.438], [-3.763, -4.001, 16.463], [-6.659, -0.158, 16.477], [-5.689, -11.735, 16.468], [-3.868, -7.232, 16.452], [-6.762, -3.355, 16.453], [-5.798, -14.908, 16.482], [-8.688, -11.074, 16.475], [-6.27, -9.13, 17.543], [-1.449, -5.278, 17.542], [-4.345, -1.41, 17.563], [-3.382, -12.977, 17.564], [-3.296, -9.822, 17.558], [-6.183, -5.96, 17.542], [-1.366, -2.101, 17.561], [-8.115, -13.668, 17.576], [-5.748, -13.325, 18.562], [-8.639, -9.475, 18.532], [-3.817, -5.618, 18.518], [-6.708, -1.756, 18.544], [-7.192, -11.4, 18.565], [-2.373, -7.55, 18.539], [-5.264, -3.684, 18.544], [-4.3, -15.247, 18.575], [-9.563, -11.748, 19.554], [-4.741, -7.893, 19.527], [-7.63, -4.028, 19.528], [-2.81, -0.178, 19.563], [-4.831, -11.058, 19.554], [-7.717, -7.203, 19.528], [-2.89, -3.339, 19.534], [-9.644, -14.898, 19.565], [-7.263, -13.003, 20.652], [-2.446, -9.157, 20.622], [-5.325, -5.293, 20.6], [-0.497, -1.429, 20.65], [-4.246, -13.654, 20.663], [-7.148, -9.806, 20.631], [-2.312, -5.938, 20.608], [-5.186, -2.075, 20.624]]}, "structure_relaxed_in_r2scan": {"lattice_angstrom": [[-7.707, 0.0, 0.0], [-3.854, -15.415, 0.0], [1.699, -3.966, 36.017]], "species": ["Ni", "Ni", "Ni", "Ni", "Ni", "Ni", "Ni", "Ni", "Ta", "Ta", "Ta", "Ta", "Ta", "Ta", "Ta", "Ta", "Ta", "Ta", "Ta", "Ta", "Ta", "Ta", "Ta", "Ta", "Ni", "Ni", "Ni", "Ni", "Ni", "Ni", "P", "Ni", "P", "P", "P", "P", "Ni", "P", "P", "P", "Ta", "Ta", "Ga", "Ga", "Ga", "Ga", "Ga", "Ga", "Ga", "Ga", "P", "P", "P", "P", "P", "P", "P", "P", "Ga", "Ga", "Ga", "Ga", "Ga", "Ga", "Ga", "Ga", "P", "P", "P", "P", "P", "P", "P", "P", "Ga", "Ga", "Ga", "Ga", "Ga", "Ga", "Ga", "Ga", "P", "P", "P", "P", "P", "P", "P", "P", "Ga", "Ga", "Ga", "Ga", "Ga", "Ga", "Ga", "Ga", "P", "P", "P", "P", "P", "P", "P", "P", "Ga", "Ga", "Ga", "Ga", "Ga", "Ga", "Ga", "Ga", "P", "P", "P", "P", "P", "P", "P", "P", "Ga", "Ga", "Ga", "Ga", "Ga", "Ga", "Ga", "Ga", "P", "P", "P", "P", "P", "P", "P", "P", "Ga", "Ga", "Ga", "Ga", "Ga", "Ga", "Ga", "Ga", "P", "P", "P", "P", "P", "P", "P", "P", "Ga", "Ga", "Ga", "Ga", "Ga", "Ga", "Ga", "Ga", "Ni", "Ni", "P", "P", "Ni", "Ni", "P", "P", "Ni", "Ni", "P", "Ni", "P", "P", "P", "Ni", "Ni", "Ni", "Ta", "Ta", "Ta", "Ta", "Ta", "Ta", "Ta", "Ta", "Ta", "Ta", "Ta", "Ta", "Ta", "Ta", "Ta", "Ta", "Ni", "Ni", "Ni", "Ni", "Ni", "Ni", "Ni", "Ni", "Ta", "Ta", "Ta", "Ta", "Ta", "Ta", "Ta", "Ta", "Ta", "Ta", "Ta", "Ta", "Ta", "Ta", "Ta", "Ta", "Ni", "Ni", "Ni", "Ni", "Ni", "Ni", "Ni", "Ni", "Ta", "Ta", "Ta", "Ta", "Ta", "Ta", "Ta", "Ta", "Ta", "Ta", "Ta", "Ta", "Ta", "Ta", "Ta", "Ta"], "cartesian_positions_angstrom": [[-7.936, -3.584, -14.285], [-1.654, -1.652, -14.306], [-6.488, -5.517, -14.268], [-5.049, -7.442, -14.242], [-3.594, -9.367, -14.239], [-6.925, -15.13, -14.278], [-8.365, -13.211, -14.262], [-9.829, -11.276, -14.258], [-7.46, -7.849, -13.306], [-4.523, -14.73, -13.379], [-2.641, -3.975, -13.344], [-5.542, -3.193, -13.377], [-4.526, -11.685, -13.287], [-9.322, -15.53, -13.363], [-2.665, -7.075, -13.318], [-7.426, -10.883, -13.289], [-7.908, -2.018, -12.176], [-7.991, -5.14, -12.195], [-5.046, -5.883, -12.13], [-6.977, -16.696, -12.22], [-5.072, -8.996, -12.101], [-9.805, -12.825, -12.177], [-9.837, -9.721, -12.111], [-6.891, -13.591, -12.107], [-7.495, -9.398, -10.76], [-4.445, -13.201, -10.864], [-5.596, -1.65, -10.986], [-5.964, -11.286, -10.964], [-10.721, -15.061, -11.2], [-2.668, -5.524, -11.031], [-6.761, -7.272, -10.94], [-4.053, -3.508, -11.097], [-3.416, -7.601, -10.924], [-1.918, -3.429, -10.969], [-6.182, -3.829, -11.019], [-5.222, -15.357, -11.038], [-8.919, -7.443, -11.041], [-3.792, -11.06, -10.924], [-8.136, -11.531, -10.966], [-8.559, -14.994, -10.951], [-7.754, -0.609, -9.054], [-7.84, -3.253, -9.284], [-5.759, -13.223, -8.965], [-9.215, -9.539, -9.059], [-10.341, -13.366, -9.166], [-6.056, -9.659, -8.931], [-1.361, -5.928, -8.991], [-6.437, -5.922, -8.792], [-2.554, -2.04, -8.723], [-5.168, -1.964, -8.692], [-5.858, -15.245, -7.573], [-9.696, -15.266, -7.538], [-5.75, -3.967, -7.491], [-1.863, -4.047, -7.444], [-5.817, -11.479, -7.425], [-9.676, -11.543, -7.694], [-9.559, -7.734, -7.524], [-5.725, -7.77, -7.512], [-3.891, 0.014, -6.116], [-7.8, -11.57, -6.175], [-7.663, -7.735, -6.134], [-0.056, 0.004, -6.096], [-3.814, -11.526, -6.176], [-3.795, -7.706, -6.166], [-3.836, -3.883, -6.109], [-7.663, -3.849, -6.081], [-7.708, -13.488, -4.769], [-7.708, -9.634, -4.769], [-7.708, -5.781, -4.769], [-3.854, -13.488, -4.769], [-3.854, -9.634, -4.769], [-3.854, -5.781, -4.769], [-3.854, -1.927, -4.769], [-7.708, -1.927, -4.769], [-1.927, -1.927, -3.406], [-5.781, -13.488, -3.406], [-5.781, -9.634, -3.406], [-5.781, -1.927, -3.406], [-9.634, -13.488, -3.406], [-9.634, -9.634, -3.406], [-1.927, -5.781, -3.406], [-5.781, -5.781, -3.406], [-1.927, 0.0, -2.044], [-5.781, -11.561, -2.044], [-5.781, -7.708, -2.044], [-5.781, 0.0, -2.044], [-9.634, -11.561, -2.044], [-1.927, -7.708, -2.044], [-1.927, -3.854, -2.044], [-5.781, -3.854, -2.044], [-7.708, -3.854, -0.681], [-3.854, -15.415, -0.681], [-3.854, -11.561, -0.681], [-3.854, -3.854, -0.681], [-7.708, -15.415, -0.681], [-7.708, -11.561, -0.681], [-7.708, -7.708, -0.681], [-3.854, -7.708, -0.681], [-7.708, -1.927, 0.681], [-3.854, -13.488, 0.681], [-3.854, -9.634, 0.681], [-3.854, -1.927, 0.681], [-7.708, -13.488, 0.681], [-7.708, -9.634, 0.681], [-7.708, -5.781, 0.681], [-3.854, -5.781, 0.681], [-5.781, -5.781, 2.044], [-5.781, -1.927, 2.044], [-9.634, -13.488, 2.044], [-1.927, -5.781, 2.044], [-1.927, -1.927, 2.044], [-5.781, -13.488, 2.044], [-5.781, -9.634, 2.044], [-9.634, -9.634, 2.044], [-5.781, -3.854, 3.406], [-5.781, 0.0, 3.406], [-9.634, -11.561, 3.406], [-1.927, -3.854, 3.406], [-1.927, 0.0, 3.406], [-5.781, -11.561, 3.406], [-5.781, -7.708, 3.406], [-9.634, -7.708, 3.406], [-3.854, -7.708, 4.769], [-3.854, -3.854, 4.769], [-7.708, -15.415, 4.769], [-7.708, -7.708, 4.769], [-7.708, -3.854, 4.769], [-3.854, -15.415, 4.769], [-3.854, -11.561, 4.769], [-7.708, -11.561, 4.769], [-3.85, -5.787, 6.148], [-3.77, -1.92, 6.095], [-7.703, -13.492, 6.12], [-7.686, -5.79, 6.116], [-7.658, -1.915, 6.14], [-3.875, -13.492, 6.143], [-3.947, -9.629, 6.123], [-7.773, -9.63, 6.147], [-5.671, -1.905, 7.438], [-9.629, -13.484, 7.463], [-9.749, -9.609, 7.475], [-1.883, -5.721, 7.484], [-5.793, -5.907, 7.524], [-1.881, -1.911, 7.514], [-5.856, -9.638, 7.535], [-5.805, -13.512, 7.527], [-5.632, -3.88, 8.727], [-9.822, -11.57, 8.817], [-2.043, -7.642, 8.789], [-9.435, -15.39, 8.833], [-1.792, -3.812, 8.857], [-6.009, -11.575, 8.884], [-1.776, -0.019, 8.926], [-5.899, -7.801, 9.062], [-3.814, -4.151, 10.179], [-7.432, -0.292, 10.2], [-4.047, -11.556, 10.206], [-8.018, -11.144, 10.216], [-3.862, -7.232, 10.269], [-7.546, -15.365, 10.336], [-8.009, -7.925, 10.339], [-7.061, -3.461, 10.472], [-4.742, -9.413, 10.967], [-1.577, -3.698, 11.023], [-7.893, -13.56, 12.065], [-3.597, -13.115, 12.071], [-3.822, -5.647, 12.062], [-8.557, -9.514, 12.054], [-2.996, -9.685, 12.117], [-4.557, -1.556, 12.081], [-6.738, -1.717, 12.137], [-5.241, -3.659, 12.235], [-6.003, -5.793, 12.15], [-2.316, -7.568, 12.251], [-1.253, -1.859, 12.184], [-1.61, -5.491, 12.194], [-6.421, -9.326, 12.256], [-4.284, -15.212, 12.36], [-7.21, -11.456, 12.379], [-5.75, -13.34, 12.376], [-7.649, -7.175, 13.334], [-9.595, -11.778, 13.374], [-4.72, -7.902, 13.39], [-7.645, -4.043, 13.362], [-4.782, -11.039, 13.405], [-9.61, -14.869, 13.384], [-2.849, -0.218, 13.409], [-2.891, -3.326, 13.394], [-2.319, -9.115, 14.519], [-5.31, -2.104, 14.52], [-5.24, -5.248, 14.511], [-2.39, -5.979, 14.519], [-4.284, -13.677, 14.584], [-7.196, -12.984, 14.584], [-0.457, -1.423, 14.561], [-7.158, -9.839, 14.583], [-7.667, -5.622, 15.458], [-4.745, -9.474, 15.487], [-6.21, -7.543, 15.482], [-3.307, -11.39, 15.494], [-9.595, -13.326, 15.477], [-2.874, -1.759, 15.479], [-1.414, -3.697, 15.493], [-8.169, -15.256, 15.501], [-8.574, -7.871, 16.492], [-3.774, -4.02, 16.485], [-6.67, -0.178, 16.506], [-5.682, -11.734, 16.509], [-3.85, -7.218, 16.482], [-6.756, -3.367, 16.484], [-5.796, -14.912, 16.512], [-8.665, -11.067, 16.515], [-6.251, -9.127, 17.62], [-1.434, -5.277, 17.61], [-4.334, -1.418, 17.631], [-3.362, -12.983, 17.635], [-3.289, -9.819, 17.636], [-6.185, -5.968, 17.604], [-1.37, -2.104, 17.618], [-8.113, -13.664, 17.641], [-5.736, -13.324, 18.62], [-8.63, -9.476, 18.61], [-3.812, -5.619, 18.583], [-6.699, -1.76, 18.603], [-7.183, -11.396, 18.638], [-2.37, -7.548, 18.617], [-5.255, -3.692, 18.619], [-4.292, -15.249, 18.631], [-9.566, -11.756, 19.617], [-4.751, -7.898, 19.601], [-7.626, -4.026, 19.579], [-2.809, -0.182, 19.61], [-4.814, -11.059, 19.615], [-7.707, -7.204, 19.586], [-2.867, -3.337, 19.593], [-9.626, -14.892, 19.619], [-7.241, -12.997, 20.742], [-2.429, -9.16, 20.727], [-5.3, -5.284, 20.71], [-0.469, -1.414, 20.735], [-4.242, -13.661, 20.75], [-7.154, -9.806, 20.748], [-2.322, -5.934, 20.704], [-5.175, -2.068, 20.716]]}}, {"contact_face": "(001)", "contact_strains_percent": [-1.5, -1.5], "area_angstrom2": 74.3, "formula": "Ga40Ni27P45Ta40", "electron_barrier_eV": 1.01, "hole_barrier_eV": 1.23, "interface_energy_J_per_m2": 0.56, "rough_electron_barriers_at_the_semiconductors_upper_and_lower_faces_from_the_field_in_its_middle_eV": [0.96, 1.06], "depth_of_the_deepest_atom_whose_bonding_differs_from_the_bulks_angstrom": 4.1, "k_mesh": [4, 4, 1], "largest_force_eV_per_angstrom": 0.065, "relaxation_settled": true, "thickest_mixed_layer_angstrom": 1.0, "contact_atoms": 67, "contact_atoms_over_3.6_angstrom_from_the_semiconductors": 39, "structure_from_the_learned_potential": {"lattice_angstrom": [[3.854, 7.707, 0.0], [-7.707, 3.854, 0.0], [-0.198, -3.768, 35.563]], "species": ["Ni", "Ni", "Ni", "Ni", "Ta", "Ta", "Ta", "Ta", "Ta", "Ta", "Ta", "Ta", "Ni", "Ni", "Ni", "Ni", "P", "P", "P", "P", "P", "Ni", "Ni", "Ga", "Ga", "Ga", "Ga", "Ga", "P", "P", "P", "P", "P", "Ga", "Ga", "Ga", "Ga", "Ga", "P", "P", "P", "P", "P", "Ga", "Ga", "Ga", "Ga", "Ga", "P", "P", "P", "P", "P", "Ga", "Ga", "Ga", "Ga", "Ga", "P", "P", "P", "P", "P", "Ga", "Ga", "Ga", "Ga", "Ga", "P", "P", "P", "P", "P", "Ga", "Ga", "Ga", "Ga", "Ga", "P", "P", "P", "P", "P", "Ga", "Ga", "Ga", "Ga", "Ga", "P", "P", "P", "P", "P", "Ga", "Ga", "Ga", "Ga", "Ga", "Ni", "Ni", "P", "P", "P", "P", "Ni", "Ni", "Ni", "P", "Ta", "Ta", "Ta", "Ta", "Ta", "Ta", "Ta", "Ta", "Ni", "Ni", "Ni", "Ni", "Ta", "Ta", "Ta", "Ta", "Ta", "Ta", "Ta", "Ta", "Ni", "Ni", "Ni", "Ni", "Ta", "Ta", "Ta", "Ta", "Ta", "Ta", "Ta", "Ta", "Ni", "Ni", "Ni", "Ni", "Ta", "Ta", "Ta", "Ta", "Ta", "Ta", "Ta", "Ta"], "cartesian_positions_angstrom": [[-1.982, 9.63, -13.492], [-0.074, 3.853, -13.474], [1.845, 7.713, -13.483], [-3.917, 5.77, -13.435], [1.605, 5.437, -12.407], [-6.212, 5.983, -12.401], [-3.558, 8.031, -12.316], [-0.425, 7.914, -12.366], [-3.638, 11.232, -12.344], [-1.716, 2.303, -12.336], [-4.265, 3.582, -12.249], [-1.722, 5.411, -12.179], [-1.898, 9.56, -11.02], [0.054, 3.826, -10.929], [1.753, 7.735, -10.924], [-4.043, 5.806, -10.801], [-5.376, 7.585, -10.676], [-0.182, 1.571, -10.405], [0.249, 9.505, -10.408], [0.084, 6.126, -10.393], [-3.89, 9.965, -10.216], [-2.547, 3.799, -10.167], [-6.159, 4.104, -10.062], [-2.183, 6.042, -9.284], [-5.268, 5.875, -8.803], [-1.822, 1.863, -8.705], [-1.746, 9.579, -8.717], [1.909, 5.805, -8.761], [-1.941, 3.966, -7.672], [-5.77, 3.872, -7.529], [-1.941, 7.629, -7.504], [-5.78, 7.704, -7.428], [1.918, 7.693, -7.37], [-0.035, 7.698, -6.088], [-3.796, 3.858, -6.171], [-3.85, 7.718, -6.092], [0.032, -0.001, -6.099], [-0.054, 3.854, -6.157], [-3.854, 1.927, -4.769], [-3.854, 5.781, -4.769], [-3.854, 9.634, -4.769], [0.0, 1.927, -4.769], [0.0, 5.781, -4.769], [1.927, 5.781, -3.406], [-1.927, 1.927, -3.406], [-1.927, 5.781, -3.406], [-1.927, 9.634, -3.406], [-5.781, 5.781, -3.406], [1.927, 7.708, -2.044], [-1.927, 3.854, -2.044], [-1.927, 7.708, -2.044], [-5.781, 3.854, -2.044], [1.927, 3.854, -2.044], [-3.854, 7.708, -0.681], [0.0, 0.0, -0.681], [0.0, 3.854, -0.681], [0.0, 7.708, -0.681], [-3.854, 3.854, -0.681], [-3.854, 9.634, 0.681], [0.0, 1.927, 0.681], [0.0, 5.781, 0.681], [0.0, 9.634, 0.681], [-3.854, 5.781, 0.681], [-1.927, 5.781, 2.044], [-1.927, 9.634, 2.044], [-5.781, 5.781, 2.044], [1.927, 5.781, 2.044], [-1.927, 1.927, 2.044], [-1.927, 7.708, 3.406], [-5.781, 3.854, 3.406], [1.927, 3.854, 3.406], [1.927, 7.708, 3.406], [-1.927, 3.854, 3.406], [0.0, 3.854, 4.769], [0.0, 7.708, 4.769], [-3.854, 3.854, 4.769], [-3.854, 7.708, 4.769], [-3.854, 11.561, 4.769], [-0.049, 5.785, 6.144], [-0.026, 9.636, 6.136], [-3.841, 5.769, 6.139], [-3.819, 9.654, 6.138], [0.007, 1.907, 6.149], [1.919, 5.842, 7.396], [-1.95, 1.927, 7.461], [-5.758, 5.646, 7.497], [-1.957, 5.792, 7.559], [-1.915, 9.688, 7.561], [-5.695, 7.702, 8.621], [1.857, 7.732, 8.845], [-1.91, 3.821, 8.88], [-1.889, 7.753, 8.955], [-5.594, 3.821, 9.012], [0.163, 3.856, 9.938], [-3.822, 11.526, 9.957], [-3.938, 7.558, 10.1], [0.043, 7.646, 10.358], [-2.685, 3.761, 11.113], [-5.27, 3.783, 11.34], [-2.025, 8.443, 11.41], [0.098, 5.658, 11.633], [-4.142, 9.448, 11.643], [-4.5, 5.86, 11.652], [-0.196, 2.227, 11.653], [1.613, 3.915, 12.121], [-2.19, 5.88, 12.179], [3.684, 7.777, 12.219], [-0.316, 9.693, 12.263], [-1.9, 1.639, 13.473], [-0.587, 7.428, 13.506], [1.916, 6.193, 13.54], [-3.766, 7.523, 13.543], [-3.78, 4.27, 13.584], [-6.281, 5.507, 13.569], [-2.521, 10.054, 13.584], [-0.68, 4.138, 13.575], [1.652, 3.927, 14.665], [-0.27, 9.704, 14.69], [3.573, 7.792, 14.7], [-2.188, 5.869, 14.7], [-0.009, 2.344, 15.946], [-1.94, 8.142, 15.941], [1.297, 8.03, 15.946], [-4.461, 6.132, 15.952], [-5.691, 3.686, 15.972], [0.073, 5.58, 15.933], [-4.394, 9.367, 15.944], [-2.448, 3.565, 15.965], [-0.27, 9.703, 17.17], [1.654, 3.928, 17.158], [3.579, 7.782, 17.169], [-2.193, 5.856, 17.166], [-3.859, 4.277, 18.391], [1.907, 6.21, 18.383], [-2.546, 9.97, 18.388], [-0.622, 4.182, 18.383], [-1.85, 1.733, 18.392], [-3.772, 7.528, 18.386], [-0.534, 7.434, 18.387], [-6.307, 5.505, 18.385], [3.575, 7.781, 19.614], [-2.194, 5.852, 19.609], [-0.266, 9.7, 19.629], [1.652, 3.93, 19.609], [-0.013, 2.348, 20.82], [-1.939, 8.13, 20.829], [1.306, 8.052, 20.866], [-4.465, 6.111, 20.808], [-5.696, 3.665, 20.815], [0.077, 5.605, 20.829], [-4.401, 9.367, 20.819], [-2.45, 3.565, 20.83]]}, "structure_relaxed_in_r2scan": {"lattice_angstrom": [[3.854, 7.707, 0.0], [-7.707, 3.854, 0.0], [-0.191, -3.76, 35.611]], "species": ["Ni", "Ni", "Ni", "Ni", "Ta", "Ta", "Ta", "Ta", "Ta", "Ta", "Ta", "Ta", "Ni", "Ni", "Ni", "Ni", "P", "P", "P", "P", "P", "Ni", "Ni", "Ga", "Ga", "Ga", "Ga", "Ga", "P", "P", "P", "P", "P", "Ga", "Ga", "Ga", "Ga", "Ga", "P", "P", "P", "P", "P", "Ga", "Ga", "Ga", "Ga", "Ga", "P", "P", "P", "P", "P", "Ga", "Ga", "Ga", "Ga", "Ga", "P", "P", "P", "P", "P", "Ga", "Ga", "Ga", "Ga", "Ga", "P", "P", "P", "P", "P", "Ga", "Ga", "Ga", "Ga", "Ga", "P", "P", "P", "P", "P", "Ga", "Ga", "Ga", "Ga", "Ga", "P", "P", "P", "P", "P", "Ga", "Ga", "Ga", "Ga", "Ga", "Ni", "Ni", "P", "P", "P", "P", "Ni", "Ni", "Ni", "P", "Ta", "Ta", "Ta", "Ta", "Ta", "Ta", "Ta", "Ta", "Ni", "Ni", "Ni", "Ni", "Ta", "Ta", "Ta", "Ta", "Ta", "Ta", "Ta", "Ta", "Ni", "Ni", "Ni", "Ni", "Ta", "Ta", "Ta", "Ta", "Ta", "Ta", "Ta", "Ta", "Ni", "Ni", "Ni", "Ni", "Ta", "Ta", "Ta", "Ta", "Ta", "Ta", "Ta", "Ta"], "cartesian_positions_angstrom": [[-1.991, 9.651, -13.538], [-0.078, 3.846, -13.54], [1.851, 7.708, -13.559], [-3.93, 5.767, -13.495], [1.602, 5.438, -12.423], [-6.221, 5.987, -12.394], [-3.57, 8.022, -12.312], [-0.41, 7.944, -12.373], [-3.636, 11.244, -12.363], [-1.698, 2.295, -12.359], [-4.257, 3.576, -12.27], [-1.71, 5.442, -12.218], [-1.897, 9.588, -11.034], [0.034, 3.84, -10.932], [1.729, 7.725, -10.945], [-4.02, 5.79, -10.832], [-5.364, 7.592, -10.675], [-0.214, 1.598, -10.399], [0.232, 9.512, -10.398], [0.076, 6.128, -10.427], [-3.88, 9.978, -10.255], [-2.54, 3.803, -10.252], [-6.17, 4.147, -10.098], [-2.173, 5.991, -9.271], [-5.29, 5.884, -8.816], [-1.853, 1.873, -8.706], [-1.722, 9.594, -8.729], [1.934, 5.833, -8.789], [-1.94, 3.973, -7.637], [-5.771, 3.874, -7.522], [-1.944, 7.63, -7.522], [-5.785, 7.724, -7.434], [1.918, 7.695, -7.36], [-0.043, 7.693, -6.097], [-3.799, 3.858, -6.176], [-3.85, 7.716, -6.104], [0.034, 0.0, -6.104], [-0.061, 3.852, -6.162], [-3.854, 1.927, -4.769], [-3.854, 5.781, -4.769], [-3.854, 9.634, -4.769], [0.0, 1.927, -4.769], [0.0, 5.781, -4.769], [1.927, 5.781, -3.406], [-1.927, 1.927, -3.406], [-1.927, 5.781, -3.406], [-1.927, 9.634, -3.406], [-5.781, 5.781, -3.406], [1.927, 7.708, -2.044], [-1.927, 3.854, -2.044], [-1.927, 7.708, -2.044], [-5.781, 3.854, -2.044], [1.927, 3.854, -2.044], [-3.854, 7.708, -0.681], [0.0, 0.0, -0.681], [0.0, 3.854, -0.681], [0.0, 7.708, -0.681], [-3.854, 3.854, -0.681], [-3.854, 9.634, 0.681], [0.0, 1.927, 0.681], [0.0, 5.781, 0.681], [0.0, 9.634, 0.681], [-3.854, 5.781, 0.681], [-1.927, 5.781, 2.044], [-1.927, 9.634, 2.044], [-5.781, 5.781, 2.044], [1.927, 5.781, 2.044], [-1.927, 1.927, 2.044], [-1.927, 7.708, 3.406], [-5.781, 3.854, 3.406], [1.927, 3.854, 3.406], [1.927, 7.708, 3.406], [-1.927, 3.854, 3.406], [0.0, 3.854, 4.769], [0.0, 7.708, 4.769], [-3.854, 3.854, 4.769], [-3.854, 7.708, 4.769], [-3.854, 11.561, 4.769], [-0.052, 5.781, 6.132], [-0.015, 9.641, 6.127], [-3.838, 5.766, 6.128], [-3.822, 9.656, 6.125], [-0.004, 1.908, 6.14], [1.912, 5.834, 7.391], [-1.95, 1.944, 7.483], [-5.76, 5.64, 7.48], [-1.956, 5.784, 7.564], [-1.911, 9.686, 7.544], [-5.677, 7.69, 8.601], [1.833, 7.724, 8.837], [-1.884, 3.836, 8.913], [-1.9, 7.752, 8.908], [-5.605, 3.818, 8.997], [0.203, 3.819, 9.954], [-3.841, 11.503, 9.94], [-3.923, 7.562, 10.104], [0.002, 7.591, 10.331], [-2.705, 3.768, 11.142], [-5.251, 3.756, 11.307], [-1.99, 8.472, 11.413], [0.107, 5.658, 11.639], [-4.125, 9.453, 11.623], [-4.5, 5.864, 11.647], [-0.216, 2.184, 11.636], [1.6, 3.924, 12.119], [-2.178, 5.874, 12.165], [3.688, 7.76, 12.207], [-0.325, 9.712, 12.336], [-1.888, 1.671, 13.459], [-0.554, 7.418, 13.506], [1.955, 6.176, 13.535], [-3.77, 7.494, 13.545], [-3.828, 4.307, 13.604], [-6.311, 5.535, 13.562], [-2.548, 10.026, 13.608], [-0.663, 4.161, 13.56], [1.654, 3.929, 14.728], [-0.268, 9.724, 14.723], [3.573, 7.799, 14.724], [-2.185, 5.868, 14.74], [-0.007, 2.349, 15.968], [-1.916, 8.131, 15.936], [1.304, 8.057, 15.94], [-4.467, 6.138, 15.976], [-5.69, 3.679, 15.979], [0.08, 5.585, 15.942], [-4.391, 9.36, 15.961], [-2.458, 3.578, 15.981], [-0.27, 9.706, 17.182], [1.656, 3.93, 17.173], [3.58, 7.784, 17.173], [-2.194, 5.856, 17.18], [-3.862, 4.28, 18.425], [1.908, 6.21, 18.392], [-2.547, 9.977, 18.399], [-0.62, 4.195, 18.409], [-1.844, 1.747, 18.409], [-3.764, 7.531, 18.405], [-0.532, 7.43, 18.4], [-6.312, 5.507, 18.403], [3.576, 7.788, 19.619], [-2.193, 5.854, 19.631], [-0.26, 9.705, 19.63], [1.657, 3.931, 19.62], [-0.005, 2.347, 20.844], [-1.938, 8.148, 20.839], [1.31, 8.047, 20.876], [-4.471, 6.119, 20.823], [-5.701, 3.662, 20.825], [0.078, 5.593, 20.841], [-4.398, 9.381, 20.827], [-2.453, 3.578, 20.859]]}}, {"contact_face": "(101)", "contact_strains_percent": [-0.4, -1.9], "area_angstrom2": 118.8, "formula": "Ga64Ni41P73Ta81", "electron_barrier_eV": 1.35, "hole_barrier_eV": 0.88, "interface_energy_J_per_m2": 0.56, "rough_electron_barriers_at_the_semiconductors_upper_and_lower_faces_from_the_field_in_its_middle_eV": [1.56, 1.14], "k_mesh": [4, 2, 1], "largest_force_eV_per_angstrom": 0.056, "relaxation_settled": true, "thickest_mixed_layer_angstrom": 2.4, "contact_atoms": 122, "contact_atoms_over_3.6_angstrom_from_the_semiconductors": 77, "structure_from_the_learned_potential": {"lattice_angstrom": [[-7.707, 0.0, 0.0], [-3.854, -15.415, 0.0], [-4.802, -5.523, 38.344]], "species": ["Ta", "Ta", "Ta", "Ta", "Ta", "Ni", "Ni", "Ni", "Ni", "Ni", "Ta", "Ta", "Ta", "Ta", "Ta", "Ta", "Ta", "Ta", "Ta", "Ta", "Ni", "P", "Ni", "Ni", "Ni", "Ta", "Ta", "Ta", "Ta", "Ta", "P", "P", "P", "P", "Ni", "P", "P", "P", "P", "Ta", "Ga", "Ga", "Ga", "Ga", "Ga", "Ga", "Ga", "Ga", "P", "P", "P", "P", "P", "P", "P", "P", "Ga", "Ga", "Ga", "Ga", "Ga", "Ga", "Ga", "Ga", "P", "P", "P", "P", "P", "P", "P", "P", "Ga", "Ga", "Ga", "Ga", "Ga", "Ga", "Ga", "Ga", "P", "P", "P", "P", "P", "P", "P", "P", "Ga", "Ga", "Ga", "Ga", "Ga", "Ga", "Ga", "Ga", "P", "P", "P", "P", "P", "P", "P", "P", "Ga", "Ga", "Ga", "Ga", "Ga", "Ga", "Ga", "Ga", "P", "P", "P", "P", "P", "P", "P", "P", "Ga", "Ga", "Ga", "Ga", "Ga", "Ga", "Ga", "Ga", "P", "P", "P", "P", "P", "P", "P", "P", "Ga", "Ga", "Ga", "Ga", "Ga", "Ga", "Ga", "Ga", "P", "P", "P", "P", "P", "P", "P", "P", "Ga", "Ga", "Ga", "Ga", "Ga", "Ga", "Ga", "Ga", "Ni", "P", "P", "P", "P", "P", "P", "P", "P", "Ta", "Ta", "Ta", "Ta", "Ta", "Ni", "Ni", "Ni", "Ni", "Ni", "Ta", "Ta", "Ta", "Ta", "Ta", "Ta", "Ta", "Ta", "Ta", "Ta", "Ni", "Ni", "Ni", "Ni", "Ni", "Ta", "Ta", "Ta", "Ta", "Ta", "Ta", "Ta", "Ta", "Ta", "Ta", "Ni", "Ni", "Ni", "Ni", "Ni", "Ta", "Ta", "Ta", "Ta", "Ta", "Ta", "Ta", "Ta", "Ta", "Ta", "Ni", "Ni", "Ni", "Ni", "Ni", "Ta", "Ta", "Ta", "Ta", "Ta", "Ta", "Ta", "Ta", "Ta", "Ta", "Ni", "Ni", "Ni", "Ni", "Ni", "Ta", "Ta", "Ta", "Ta", "Ta", "Ta", "Ta", "Ta", "Ta", "Ta", "Ni", "Ni", "Ni", "Ni", "Ni", "Ta", "Ta", "Ta", "Ta", "Ta"], "cartesian_positions_angstrom": [[-8.961, -14.935, -14.123], [-1.23, -2.628, -14.038], [-8.93, -8.8, -14.042], [-5.082, -11.877, -14.05], [-5.082, -5.711, -13.99], [-2.75, -0.52, -13.715], [-6.556, -9.782, -13.728], [-6.604, -3.595, -13.686], [-10.431, -12.844, -13.733], [-2.732, -6.715, -13.687], [-8.046, -11.926, -13.544], [-4.203, -15.004, -13.54], [-8.054, -5.751, -13.507], [-4.209, -8.812, -13.471], [-4.237, -2.673, -13.463], [-2.744, -4.609, -12.267], [-6.589, -7.697, -12.098], [-2.725, -10.806, -12.043], [-6.561, -1.537, -12.024], [-6.59, -13.914, -12.041], [-8.08, -9.936, -11.893], [-4.235, -0.603, -11.932], [-8.146, -3.732, -11.766], [-4.294, -12.95, -11.853], [-4.21, -6.732, -11.655], [-1.86, -1.474, -11.478], [-5.843, -4.663, -11.434], [-9.599, -13.914, -11.455], [-9.566, -7.856, -11.423], [-5.713, -10.791, -11.392], [-7.996, -11.972, -11.014], [-4.15, -15.006, -11.015], [-4.164, -8.83, -10.888], [-8.117, -5.784, -10.86], [-4.078, -2.71, -10.614], [-7.466, -8.914, -10.087], [-3.774, -5.069, -10.06], [-7.782, -2.512, -9.996], [-3.525, -12.051, -10.027], [-3.809, 0.004, -9.542], [-6.126, -13.134, -9.351], [-5.658, -2.12, -8.922], [-9.58, -9.634, -9.09], [-2.253, -2.175, -8.858], [-5.843, -5.724, -8.888], [-9.42, -13.42, -8.82], [-1.895, -5.788, -8.796], [-5.646, -9.612, -8.783], [-2.075, -0.052, -7.624], [-5.769, -0.061, -7.546], [-5.758, -11.593, -7.515], [-1.952, -7.762, -7.536], [-9.517, -11.477, -7.514], [-5.718, -7.65, -7.503], [-1.896, -3.924, -7.392], [-5.785, -3.889, -7.387], [-3.884, -0.016, -6.096], [-7.647, -11.54, -6.104], [-7.704, -7.707, -6.153], [-0.085, -0.009, -6.216], [-3.792, -11.563, -6.168], [-3.825, -7.683, -6.104], [-3.852, -3.874, -6.083], [-7.682, -3.844, -6.07], [-7.708, -13.488, -4.769], [-7.708, -9.634, -4.769], [-7.708, -5.781, -4.769], [-3.854, -13.488, -4.769], [-3.854, -9.634, -4.769], [-3.854, -5.781, -4.769], [-3.854, -1.927, -4.769], [-7.708, -1.927, -4.769], [-1.927, -1.927, -3.406], [-5.781, -13.488, -3.406], [-5.781, -9.634, -3.406], [-5.781, -1.927, -3.406], [-9.634, -13.488, -3.406], [-9.634, -9.634, -3.406], [-1.927, -5.781, -3.406], [-5.781, -5.781, -3.406], [-1.927, 0.0, -2.044], [-5.781, -11.561, -2.044], [-5.781, -7.708, -2.044], [-5.781, 0.0, -2.044], [-9.634, -11.561, -2.044], [-1.927, -7.708, -2.044], [-1.927, -3.854, -2.044], [-5.781, -3.854, -2.044], [-7.708, -3.854, -0.681], [-3.854, -15.415, -0.681], [-3.854, -11.561, -0.681], [-3.854, -3.854, -0.681], [-7.708, -15.415, -0.681], [-7.708, -11.561, -0.681], [-7.708, -7.708, -0.681], [-3.854, -7.708, -0.681], [-7.708, -1.927, 0.681], [-3.854, -13.488, 0.681], [-3.854, -9.634, 0.681], [-3.854, -1.927, 0.681], [-7.708, -13.488, 0.681], [-7.708, -9.634, 0.681], [-7.708, -5.781, 0.681], [-3.854, -5.781, 0.681], [-5.781, -5.781, 2.044], [-5.781, -1.927, 2.044], [-9.634, -13.488, 2.044], [-1.927, -5.781, 2.044], [-1.927, -1.927, 2.044], [-5.781, -13.488, 2.044], [-5.781, -9.634, 2.044], [-9.634, -9.634, 2.044], [-5.781, -3.854, 3.406], [-5.781, 0.0, 3.406], [-9.634, -11.561, 3.406], [-1.927, -3.854, 3.406], [-1.927, 0.0, 3.406], [-5.781, -11.561, 3.406], [-5.781, -7.708, 3.406], [-9.634, -7.708, 3.406], [-3.854, -7.708, 4.769], [-3.854, -3.854, 4.769], [-7.708, -15.415, 4.769], [-7.708, -7.708, 4.769], [-7.708, -3.854, 4.769], [-3.854, -15.415, 4.769], [-3.854, -11.561, 4.769], [-7.708, -11.561, 4.769], [-3.75, -5.801, 6.165], [-3.904, -1.943, 6.132], [-7.716, -13.478, 6.045], [-7.641, -5.777, 6.186], [-7.715, -1.937, 6.136], [-3.941, -13.496, 6.091], [-3.873, -9.602, 6.142], [-7.72, -9.633, 6.154], [-9.654, -13.483, 7.303], [-1.956, -1.934, 7.455], [-5.877, -13.478, 7.478], [-9.661, -9.678, 7.518], [-5.656, -5.737, 7.531], [-5.791, -9.552, 7.533], [-5.82, -1.94, 7.554], [-1.836, -5.817, 7.62], [-9.675, -15.293, 8.72], [-9.848, -11.703, 8.749], [-5.836, -11.51, 8.803], [-2.14, -0.025, 8.805], [-1.924, -3.801, 8.942], [-5.649, -3.861, 8.964], [-5.74, -7.607, 9.002], [-9.337, -7.845, 9.029], [-3.986, -15.009, 9.883], [-7.874, -11.449, 9.939], [-3.677, -7.905, 10.072], [-7.646, -4.329, 10.126], [-4.065, -12.105, 10.304], [-4.079, -0.138, 10.358], [-3.723, -3.353, 10.5], [-7.401, -7.052, 10.762], [-8.575, -9.289, 11.026], [-3.12, -9.966, 11.287], [-7.045, -13.28, 11.301], [-6.94, -1.122, 11.417], [-6.5, -9.904, 12.149], [-2.582, -6.861, 12.254], [-10.128, -13.15, 12.315], [-6.266, -3.915, 12.328], [-2.326, -0.822, 12.351], [-4.755, -14.132, 12.441], [-4.76, -1.857, 12.556], [-8.598, -5.054, 12.665], [-8.659, -11.22, 12.686], [-4.784, -8.145, 12.702], [-2.484, -3.013, 12.9], [-6.274, -6.072, 13.0], [-6.272, -12.069, 13.023], [-10.161, -15.227, 13.079], [-2.38, -9.015, 13.108], [-3.935, -11.202, 13.361], [-7.833, -14.316, 13.398], [-3.98, -5.013, 13.412], [-7.811, -8.071, 13.42], [-7.878, -2.01, 13.458], [-6.353, -10.097, 14.747], [-2.512, -7.01, 14.805], [-10.213, -13.186, 14.815], [-6.361, -3.963, 14.822], [-2.527, -0.882, 14.82], [-3.986, -2.974, 14.944], [-7.83, -6.053, 14.964], [-3.965, -9.155, 14.967], [-3.997, -15.308, 14.966], [-7.814, -12.237, 14.976], [-5.466, -13.219, 15.241], [-1.65, -3.975, 15.285], [-5.483, -0.895, 15.295], [-5.471, -7.051, 15.305], [-9.312, -10.135, 15.323], [-3.974, -11.249, 16.552], [-7.814, -8.161, 16.561], [-3.973, -5.078, 16.546], [-7.836, -1.996, 16.559], [-7.824, -14.322, 16.562], [-5.459, -15.28, 16.934], [-9.302, -12.206, 16.949], [-5.448, -9.131, 16.926], [-1.599, -6.04, 16.938], [-5.458, -2.959, 16.939], [-10.814, -14.342, 17.29], [-6.947, -11.248, 17.273], [-3.097, -8.176, 17.29], [-6.956, -5.099, 17.297], [-3.108, -2.013, 17.298], [-5.45, -13.195, 18.503], [-9.298, -10.12, 18.506], [-5.447, -7.044, 18.497], [-1.599, -3.954, 18.495], [-5.453, -0.866, 18.501], [-6.943, -15.306, 18.843], [-3.087, -12.228, 18.849], [-6.938, -9.149, 18.844], [-3.092, -6.064, 18.838], [-6.946, -2.978, 18.841], [-0.723, -0.875, 19.183], [-8.426, -13.21, 19.193], [-4.575, -10.134, 19.188], [-8.434, -7.051, 19.19], [-4.58, -3.965, 19.182], [-6.928, -11.244, 20.427], [-3.079, -8.164, 20.42], [-6.938, -5.079, 20.412], [-3.081, -1.988, 20.407], [-10.782, -14.32, 20.426], [-8.42, -15.302, 20.766], [-4.563, -12.221, 20.772], [-8.423, -9.144, 20.77], [-4.573, -6.062, 20.755], [-8.425, -2.972, 20.753], [-6.058, -14.323, 21.115], [-9.908, -11.25, 21.123], [-6.063, -8.172, 21.116], [-2.209, -5.088, 21.1], [-6.061, -1.995, 21.107], [-8.403, -13.195, 22.35], [-4.547, -10.112, 22.34], [-8.42, -7.04, 22.332], [-4.561, -3.946, 22.319], [-0.694, -0.852, 22.32], [-9.895, -15.318, 22.68], [-6.05, -12.244, 22.682], [-9.912, -9.163, 22.691], [-6.066, -6.084, 22.656], [-2.206, -2.981, 22.642], [-3.68, -0.866, 23.041], [-3.667, -13.204, 23.064], [-7.541, -10.132, 23.046], [-3.698, -7.049, 23.032], [-7.53, -3.955, 23.027]]}, "structure_relaxed_in_r2scan": {"lattice_angstrom": [[-7.707, 0.0, 0.0], [-3.854, -15.415, 0.0], [-4.686, -5.564, 38.426]], "species": ["Ta", "Ta", "Ta", "Ta", "Ta", "Ni", "Ni", "Ni", "Ni", "Ni", "Ta", "Ta", "Ta", "Ta", "Ta", "Ta", "Ta", "Ta", "Ta", "Ta", "Ni", "P", "Ni", "Ni", "Ni", "Ta", "Ta", "Ta", "Ta", "Ta", "P", "P", "P", "P", "Ni", "P", "P", "P", "P", "Ta", "Ga", "Ga", "Ga", "Ga", "Ga", "Ga", "Ga", "Ga", "P", "P", "P", "P", "P", "P", "P", "P", "Ga", "Ga", "Ga", "Ga", "Ga", "Ga", "Ga", "Ga", "P", "P", "P", "P", "P", "P", "P", "P", "Ga", "Ga", "Ga", "Ga", "Ga", "Ga", "Ga", "Ga", "P", "P", "P", "P", "P", "P", "P", "P", "Ga", "Ga", "Ga", "Ga", "Ga", "Ga", "Ga", "Ga", "P", "P", "P", "P", "P", "P", "P", "P", "Ga", "Ga", "Ga", "Ga", "Ga", "Ga", "Ga", "Ga", "P", "P", "P", "P", "P", "P", "P", "P", "Ga", "Ga", "Ga", "Ga", "Ga", "Ga", "Ga", "Ga", "P", "P", "P", "P", "P", "P", "P", "P", "Ga", "Ga", "Ga", "Ga", "Ga", "Ga", "Ga", "Ga", "P", "P", "P", "P", "P", "P", "P", "P", "Ga", "Ga", "Ga", "Ga", "Ga", "Ga", "Ga", "Ga", "Ni", "P", "P", "P", "P", "P", "P", "P", "P", "Ta", "Ta", "Ta", "Ta", "Ta", "Ni", "Ni", "Ni", "Ni", "Ni", "Ta", "Ta", "Ta", "Ta", "Ta", "Ta", "Ta", "Ta", "Ta", "Ta", "Ni", "Ni", "Ni", "Ni", "Ni", "Ta", "Ta", "Ta", "Ta", "Ta", "Ta", "Ta", "Ta", "Ta", "Ta", "Ni", "Ni", "Ni", "Ni", "Ni", "Ta", "Ta", "Ta", "Ta", "Ta", "Ta", "Ta", "Ta", "Ta", "Ta", "Ni", "Ni", "Ni", "Ni", "Ni", "Ta", "Ta", "Ta", "Ta", "Ta", "Ta", "Ta", "Ta", "Ta", "Ta", "Ni", "Ni", "Ni", "Ni", "Ni", "Ta", "Ta", "Ta", "Ta", "Ta", "Ta", "Ta", "Ta", "Ta", "Ta", "Ni", "Ni", "Ni", "Ni", "Ni", "Ta", "Ta", "Ta", "Ta", "Ta"], "cartesian_positions_angstrom": [[-8.944, -14.869, -14.145], [-1.202, -2.585, -14.046], [-8.906, -8.76, -14.07], [-5.072, -11.821, -14.086], [-5.053, -5.673, -14.013], [-2.718, -0.462, -13.744], [-6.547, -9.734, -13.734], [-6.565, -3.556, -13.705], [-10.418, -12.788, -13.737], [-2.715, -6.69, -13.718], [-8.059, -11.892, -13.565], [-4.186, -14.982, -13.548], [-8.042, -5.718, -13.511], [-4.225, -8.77, -13.503], [-4.192, -2.652, -13.465], [-2.684, -4.579, -12.252], [-6.565, -7.672, -12.073], [-2.705, -10.7, -12.029], [-6.512, -1.507, -12.017], [-6.559, -13.862, -12.026], [-8.07, -9.894, -11.898], [-4.223, -0.534, -12.003], [-8.109, -3.659, -11.799], [-4.294, -12.908, -11.894], [-4.21, -6.677, -11.696], [-1.856, -1.385, -11.468], [-5.823, -4.637, -11.451], [-9.571, -13.864, -11.44], [-9.554, -7.767, -11.463], [-5.666, -10.77, -11.389], [-7.993, -11.928, -11.06], [-4.129, -14.951, -11.034], [-4.175, -8.755, -10.933], [-8.11, -5.727, -10.925], [-4.072, -2.675, -10.629], [-7.474, -8.862, -10.082], [-3.765, -5.004, -10.081], [-7.809, -2.476, -10.015], [-3.497, -11.97, -10.084], [-3.828, 0.003, -9.623], [-6.418, -13.148, -9.178], [-5.707, -2.067, -8.968], [-9.581, -9.717, -9.139], [-2.251, -2.155, -8.86], [-5.811, -5.742, -8.925], [-9.318, -13.426, -8.752], [-1.913, -5.814, -8.845], [-5.641, -9.615, -8.786], [-2.068, -0.092, -7.604], [-5.806, -0.062, -7.529], [-5.764, -11.585, -7.495], [-1.964, -7.801, -7.582], [-9.509, -11.486, -7.478], [-5.713, -7.649, -7.513], [-1.898, -3.94, -7.422], [-5.788, -3.869, -7.441], [-3.892, -0.016, -6.119], [-7.643, -11.538, -6.084], [-7.714, -7.715, -6.179], [-0.093, -0.011, -6.206], [-3.786, -11.573, -6.159], [-3.816, -7.689, -6.118], [-3.86, -3.877, -6.108], [-7.684, -3.841, -6.092], [-7.708, -13.488, -4.769], [-7.708, -9.634, -4.769], [-7.708, -5.781, -4.769], [-3.854, -13.488, -4.769], [-3.854, -9.634, -4.769], [-3.854, -5.781, -4.769], [-3.854, -1.927, -4.769], [-7.708, -1.927, -4.769], [-1.927, -1.927, -3.406], [-5.781, -13.488, -3.406], [-5.781, -9.634, -3.406], [-5.781, -1.927, -3.406], [-9.634, -13.488, -3.406], [-9.634, -9.634, -3.406], [-1.927, -5.781, -3.406], [-5.781, -5.781, -3.406], [-1.927, 0.0, -2.044], [-5.781, -11.561, -2.044], [-5.781, -7.708, -2.044], [-5.781, 0.0, -2.044], [-9.634, -11.561, -2.044], [-1.927, -7.708, -2.044], [-1.927, -3.854, -2.044], [-5.781, -3.854, -2.044], [-7.708, -3.854, -0.681], [-3.854, -15.415, -0.681], [-3.854, -11.561, -0.681], [-3.854, -3.854, -0.681], [-7.708, -15.415, -0.681], [-7.708, -11.561, -0.681], [-7.708, -7.708, -0.681], [-3.854, -7.708, -0.681], [-7.708, -1.927, 0.681], [-3.854, -13.488, 0.681], [-3.854, -9.634, 0.681], [-3.854, -1.927, 0.681], [-7.708, -13.488, 0.681], [-7.708, -9.634, 0.681], [-7.708, -5.781, 0.681], [-3.854, -5.781, 0.681], [-5.781, -5.781, 2.044], [-5.781, -1.927, 2.044], [-9.634, -13.488, 2.044], [-1.927, -5.781, 2.044], [-1.927, -1.927, 2.044], [-5.781, -13.488, 2.044], [-5.781, -9.634, 2.044], [-9.634, -9.634, 2.044], [-5.781, -3.854, 3.406], [-5.781, 0.0, 3.406], [-9.634, -11.561, 3.406], [-1.927, -3.854, 3.406], [-1.927, 0.0, 3.406], [-5.781, -11.561, 3.406], [-5.781, -7.708, 3.406], [-9.634, -7.708, 3.406], [-3.854, -7.708, 4.769], [-3.854, -3.854, 4.769], [-7.708, -15.415, 4.769], [-7.708, -7.708, 4.769], [-7.708, -3.854, 4.769], [-3.854, -15.415, 4.769], [-3.854, -11.561, 4.769], [-7.708, -11.561, 4.769], [-3.777, -5.799, 6.165], [-3.907, -1.942, 6.131], [-7.727, -13.476, 6.047], [-7.674, -5.778, 6.176], [-7.732, -1.933, 6.131], [-3.94, -13.499, 6.092], [-3.87, -9.602, 6.141], [-7.728, -9.638, 6.156], [-9.659, -13.482, 7.316], [-1.964, -1.956, 7.467], [-5.884, -13.484, 7.469], [-9.671, -9.668, 7.536], [-5.699, -5.745, 7.513], [-5.791, -9.546, 7.526], [-5.837, -1.933, 7.533], [-1.868, -5.828, 7.622], [-9.681, -15.304, 8.726], [-9.845, -11.701, 8.768], [-5.815, -11.516, 8.788], [-2.144, -0.03, 8.793], [-1.977, -3.817, 8.952], [-5.713, -3.857, 8.928], [-5.778, -7.605, 8.987], [-9.366, -7.839, 9.039], [-3.994, -14.988, 9.886], [-7.843, -11.445, 9.943], [-3.716, -7.918, 10.084], [-7.69, -4.274, 10.154], [-4.082, -12.166, 10.314], [-4.073, -0.177, 10.336], [-3.828, -3.272, 10.426], [-7.39, -7.03, 10.784], [-8.536, -9.305, 11.069], [-3.055, -9.988, 11.274], [-7.05, -13.288, 11.317], [-6.995, -1.156, 11.412], [-6.516, -9.89, 12.155], [-2.603, -6.832, 12.266], [-10.139, -13.177, 12.32], [-6.29, -3.923, 12.346], [-2.366, -0.839, 12.362], [-4.803, -14.149, 12.463], [-4.783, -1.887, 12.549], [-8.632, -5.043, 12.647], [-8.69, -11.251, 12.704], [-4.795, -8.129, 12.687], [-2.48, -3.013, 12.98], [-6.301, -6.08, 13.018], [-6.284, -12.068, 13.034], [-10.196, -15.246, 13.075], [-2.405, -8.993, 13.104], [-3.946, -11.226, 13.283], [-7.866, -14.337, 13.384], [-4.014, -5.025, 13.408], [-7.86, -8.065, 13.433], [-7.89, -2.009, 13.468], [-6.353, -10.106, 14.738], [-2.531, -7.004, 14.824], [-10.22, -13.199, 14.801], [-6.358, -3.972, 14.83], [-2.526, -0.881, 14.82], [-3.995, -2.988, 14.964], [-7.854, -6.039, 14.984], [-3.992, -9.159, 14.951], [-3.999, -15.306, 14.982], [-7.835, -12.246, 14.982], [-5.486, -13.211, 15.261], [-1.646, -3.969, 15.291], [-5.483, -0.901, 15.285], [-5.466, -7.033, 15.294], [-9.322, -10.121, 15.326], [-3.986, -11.241, 16.57], [-7.803, -8.153, 16.578], [-3.971, -5.069, 16.591], [-7.846, -1.998, 16.583], [-7.837, -14.331, 16.581], [-5.445, -15.266, 16.961], [-9.288, -12.193, 16.957], [-5.434, -9.102, 16.941], [-1.586, -6.027, 16.973], [-5.445, -2.94, 16.968], [-10.798, -14.349, 17.303], [-6.926, -11.254, 17.278], [-3.083, -8.184, 17.304], [-6.948, -5.11, 17.327], [-3.101, -2.018, 17.311], [-5.412, -13.181, 18.544], [-9.259, -10.108, 18.547], [-5.406, -7.032, 18.552], [-1.568, -3.941, 18.556], [-5.417, -0.851, 18.559], [-6.897, -15.314, 18.867], [-3.041, -12.237, 18.864], [-6.89, -9.16, 18.866], [-3.045, -6.076, 18.878], [-6.902, -2.986, 18.867], [-0.668, -0.873, 19.213], [-8.371, -13.201, 19.21], [-4.52, -10.128, 19.207], [-8.376, -7.052, 19.217], [-4.528, -3.966, 19.226], [-6.872, -11.238, 20.467], [-3.02, -8.175, 20.471], [-6.874, -5.079, 20.455], [-3.023, -1.977, 20.453], [-10.726, -14.31, 20.471], [-8.354, -15.281, 20.812], [-4.496, -12.206, 20.813], [-8.346, -9.13, 20.819], [-4.492, -6.054, 20.821], [-8.354, -2.964, 20.805], [-5.988, -14.326, 21.136], [-9.836, -11.253, 21.136], [-5.977, -8.182, 21.14], [-2.125, -5.106, 21.142], [-5.986, -2.001, 21.134], [-8.314, -13.175, 22.399], [-4.449, -10.115, 22.393], [-8.308, -7.039, 22.413], [-4.462, -3.937, 22.379], [-0.598, -0.853, 22.37], [-9.798, -15.315, 22.725], [-5.95, -12.245, 22.732], [-9.804, -9.178, 22.745], [-5.955, -6.099, 22.716], [-2.108, -2.993, 22.69], [-3.557, -0.859, 23.074], [-3.55, -13.193, 23.106], [-7.412, -10.121, 23.101], [-3.543, -7.054, 23.098], [-7.398, -3.962, 23.069]]}}], "notes_on_the_results": {"notes": ["in cells 1, 2 and 3 the two interfaces together are rich in the semiconductor's anions, as the search could choose among a face's endings and add atoms; a real contact with fewer to draw on could have another barrier", "in 2 of its 3 cells the two crystals have mixed, so the interface isn't abrupt: the barrier there is that of the mixed layer found, and not of the contact's own crystal and face, and the interface energy includes the heat of that reaction, as far as this thin cell and short search let it go", "the search could add or remove atoms at the chemical potentials given, as if from a reservoir, and the interface energy includes what that gained; had the two crystals been their only source, with pure elements left over, the same cells would give 0.87 J/m², or less if those elements reacted in turn"]}, "run_times": ["structure search with the learned potential PET-MAD, 5 runs (152 to 259 atoms): 693 to 1,477 s each on 16 vCPUs (AMD EPYC).", "r²SCAN relaxation in our DFT code, 2 runs (244 to 259 atoms): 402 to 502 s each on 60 vCPUs (AMD EPYC).", "r²SCAN single point in our DFT code (244 atoms): 1,758 s on 60 vCPUs (Intel Xeon).", "r²SCAN relaxation in our DFT code (152 atoms): 133 s on 16 vCPUs (AMD EPYC).", "r²SCAN single point in our DFT code (152 atoms): 919 s on 16 vCPUs (Intel Xeon).", "r²SCAN single point in our DFT code (259 atoms): 394 s on 60 vCPUs (Intel Xeon)."]}